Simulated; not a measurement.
{"formula": "TbNiGe", "space_group": "Pnma", "property": "orbital make-up of the electronic states", "method": {"name": "r²SCAN, with Löwdin's projections of the states", "program": "our DFT code", "known_error": "In our tests on 61 crystals, our DFT code and VASP agreed within 0.05 eV on a centre and 1 point on a share nine times in ten, but another choice of orbitals often changes a share by 10 to 60% of itself, and typically moves a centre by 0.1 eV, or by 0.3 for an early metal's d and 0.7 for a metal's p."}, "notes": ["Our DFT code projects the states on free atoms' orbitals, made orthogonal by Löwdin's method, and our own script averages over energy, so counts and shares are approximate.", "A shell's centre is the mean energy of the middle 80% of its filled states, over all its element's atoms, and its marks are the means around their 10% and 90% points. Its count includes its share of the bonds, so a formally empty shell has one too.", "Energies are from the Fermi level, and states are counted down to −12 eV, or −17 for Tb 5d, Ge 4s and Ge 4p. A shell may have gaps between its marks, so its centre is a mean and needn't be a level. Weight in a distant band can pull a mark far out, and the centre too.", "Densities of states are of both spins, and are converged to about 5%, except beside narrow peaks and in dips. Those at the Fermi level are averaged over about 0.1 eV, so beside a steep edge they take in its tail.", "The rest of the states lies in shells that aren't named, such as most elements' outer s, or in no orbital, as between the atoms. Most metals' empty p shells aren't projected on, so their neighbours' counts and shares take in part of that weight.", "The d shell of Tb is wide enough to take in part of the neighbours' states, so its weight in the filled states and at the Fermi level can be too high.", "The remaining notes are on the crystal's structure and ground state.", "Tb is calculated as trivalent, with its 4f electrons held in the core, so their moment and levels are left out. Its PAW file is pslibrary's, regenerated with an added f projector that was set by agreement with VASP."], "caution": "The crystal's structure or ground state is in some doubt; see the notes after the results.", "values": {"filled_shells": {"Tb 5d": {"electrons_per_atom": 2.2, "centre_eV": -2.6, "lower_mark_eV": -7.4, "upper_mark_eV": -0.4}, "Ni 3d": {"electrons_per_atom": 8.8, "centre_eV": -1.8, "lower_mark_eV": -2.9, "upper_mark_eV": -0.8}, "Ge 4s": {"electrons_per_atom": 1.4, "centre_eV": -8.89, "lower_mark_eV": -9.8, "upper_mark_eV": -5.9}, "Ge 4p": {"electrons_per_atom": 3.2, "centre_eV": -2.75, "lower_mark_eV": -4.7, "upper_mark_eV": -0.5}}, "states_at_the_fermi_level_per_eV_per_atom": 0.59, "mean_states_per_eV_per_atom_in_ranges_from_the_fermi_level": {"−1.5 to 0 eV": 1.0, "−0.3 to 0 eV": 0.72, "0 to 0.3 eV": 0.44, "0 to 1.5 eV": 0.45}, "shares_at_the_fermi_level_percent": {"Ni 3d": 38, "Tb 5d": 29, "Ge 4p": 26, "Ge 4s": 1, "the rest": 6}, "states_at_the_fermi_level_per_eV_per_atom_of_its_element": {"Tb 5d": 0.52, "Ni 3d": 0.67, "Ge 4s": 0.021, "Ge 4p": 0.45}}, "structure": {"cell": {"a": 6.956, "b": 4.219, "c": 7.232}, "sites": [["Tb", "4c", 0.0089, 0.25, 0.207], ["Ni", "4c", 0.3088, 0.25, 0.9188], ["Ge", "4c", 0.197, 0.25, 0.589]], "relaxed_in": "r²SCAN", "starting_structure": "a calculated one from the Materials Project"}, "ground_state": {"method": "r²SCAN", "program": "our DFT code", "energy_above_hull_meV_per_atom": 0, "magnetic_order_without_4f_moments": "none"}, "notes_on_the_results": {"notes": ["Within 1.5 eV of the Fermi level the density of states, per eV and atom and averaged over about 0.1 eV, is highest (2.49) at the lower end of that range. Within 1.5 eV of the Fermi level it is lowest (0.28) at +0.60 eV.", "The remaining notes are on the crystal's structure and ground state.", "Learned potentials relaxed some other structures of this formula and put them higher, and DFT didn't calculate them, so one may still be lower."]}, "run_times": {"this_property": ["Our DFT code, r²SCAN single point with density of states (12 atoms, 225 k-points, 1,440-point k-mesh for the density of states): 40 s on 16 vCPUs (AMD EPYC)."]}}